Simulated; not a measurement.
{"title": "On LaCl₃(10-10), one La atom takes 2 N₂H₄", "sort": "ligand addition", "process": "A model of a step in thermal atomic layer etching. Materials and reagents are varied systematically, so this pair needn't be a known or workable etch.", "surface": "LaCl₃(10-10). The reacting atom is one of the top La atoms, chosen for its low coordination. It starts with 8 Cl as neighbours, of which no Cl is terminal.", "notation": "Each energy is that of its equation's right side less the left, so it's negative where energy is released. What isn't in square brackets is a gas.", "series": [{"series": "On chlorides, heavier halides and chlorinated surfaces, a metal atom takes 2 N₂H₄", "what_changes": "the surface", "here": "LaCl₃(10-10)"}, {"series": "On LaCl₃(10-10), one La atom takes 2 of a neutral base", "what_changes": "the ligand", "here": "N₂H₄"}, {"series": "On LaCl₃(10-10), one La atom takes one N₂H₄ after another", "what_changes": "their number", "here": 2}], "method": {"slab": "The slab was cut from the crystal, at r²SCAN+rVV10's lattice, as a stoichiometric and nonpolar one whose ending the learned potential PET-MAD chose. Both its sides were relaxed in r²SCAN+rVV10 before its lowest atoms were held. For this record DFT relaxed all but the 24 held atoms of the slab's 96 (La₂₄Cl₇₂), in a periodic cell of 14.92 by 15.09 Å at 60° (1.96 nm²) that is 32.5 Å high.", "dft": "Plane-wave PAW DFT in our DFT code, with a cutoff of 570 eV (around which the plane waves fade out), the Γ point alone, Gaussian smearing of 0.02 eV and a dipole correction. Each gas is one molecule in a box, at the same cutoff. Structures were converged on r²SCAN+rVV10's own forces, to 0.03 eV/Å unless a doubt says otherwise, by our optimiser, in which a learned potential only chooses the next point. Each energy is then a single point with a search for lower electronic states, magnetic ones included. The values in HSE06-D3(BJ), rev-vdW-DF2, RPBE and ωB97M-V are such single points on r²SCAN+rVV10's structures, and not those methods' own minima or saddles. RPBE has no dispersion term, so can put a state that dispersion binds, as it does a large adsorbed molecule, far too high.", "search": "Each changed surface was searched with the potential PET-MAD-S 1.6, learned from r²SCAN without spin, with D3(BJ) added, in 144 to 480 relaxations from random starts, short hot dynamics, ligands placed anew and hops of anions. Only forms in which every ligand is whole and bonded to the reacting atom, and no other metal atom has moved by over 1.6 Å, were counted. Those counts include a deeper search, from new starts and with more moves of anions, for the surface with 2 N₂H₄ on its La atom and the surface without its La atom and 3 Cl. The vacancy was also searched without the limit on moves, which gained 0.1 eV at most. More starts were then made from these states' forms and their relatives' (with other ligands, or more or fewer, on this slab or a like one), and most were first relaxed and ranked with a second learned potential. Such a start led DFT to the given form of [the surface with 1 N₂H₄ on its La atom] and [the surface with 2 N₂H₄ on its La atom]. This record's counts and times leave out that ranking, and the starts that weren't kept. Molecules' shapes and spins were searched with the learned potential OrbMol-v2. DFT relaxed the lowest one or few of each, and its own lowest is given. A lower form may exist.", "crystal": "The bulk crystal is LaCl₃ in the space group P6_3/m, relaxed in r²SCAN+rVV10, with a 4×4×5 mesh of k-points."}, "known_errors": ["This sort of step hasn't been checked against measurements on surfaces.", "A search with twice the effort and another seed led DFT to a form of one of the changed surfaces over 0.1 eV lower in 11 of 46 repeated cases (by up to 1.33 eV). Those repeats were made without any deeper search. On halides, slabs with 1.5 to 2.1 times the atoms changed 12 cases' energies by 0.076 eV on average (2.1% of their mean size), and by at most 0.22. VASP, on the same structures and where it found the same total moments, changed 26 cases' energies by 0.035 eV on average (1.3% of their mean size), and by at most 0.18. A finer k-mesh changed 24 cases' energies by 0.007 eV on average (0.2% of their mean size), and by at most 0.08.", "With two or more ligands on the atom, one search alone can miss a far lower form. ", "Molecules and crystals passed our check of the changes between like cases, against measured or tabulated enthalpies, which include the vibrations that these energies lack. r²SCAN+rVV10's mean errors, with their shares of the enthalpies' mean size, were 0.17 eV (5%) for 19 sublimations of halides, 0.10 eV (9%) for 13 gaseous dimers and adducts, 0.31 eV (33%) for 9 gas reactions that each exchange two to four F for Cl (half of it from InF₃ alone) and 0.33 eV (35%) for 4 reactions that form gaseous acetylacetonates. In the first two groups its values mostly lie above the enthalpies. On r²SCAN+rVV10's structures the four shares were 4, 8, 50 and 52% in HSE06-D3(BJ); 11, 10, 39 and 46% in rev-vdW-DF2; 43, 42, 41 and 53% in RPBE; 4, 5, 35 and 24% in ωB97M-V.", "Energies are electronic ones, extrapolated to no smearing, with no zero-point, thermal or entropy terms and no spin–orbit coupling. They hold for this slab and coverage, and the slab's size wasn't varied for this case.", "These are differences between minima. No barrier was calculated, nor any decomposition of the ligands, and each gas is the one written molecule, though some would condense or form larger ones."], "values": [{"quantity": "energy to take up the last ligand", "definition": "[the surface with 1 N₂H₄ on its La atom] + N₂H₄ → [the surface with 2 N₂H₄ on its La atom]", "eV": {"r²SCAN+rVV10": -1.05, "HSE06-D3(BJ)": -0.98, "rev-vdW-DF2": -0.95, "RPBE": -0.27, "ωB97M-V": -1.11}, "agreement": "The 4 methods with dispersion agree on the sign, and span 0.16 eV, or 15% of r²SCAN+rVV10's value. RPBE, without dispersion, has the same sign as r²SCAN+rVV10."}, {"quantity": "energy for the atom to leave with its ligands", "definition": "[the surface with 2 N₂H₄ on its La atom] → [the surface without its La atom and 3 Cl] + LaCl₃(N₂H₄)₂", "eV": {"r²SCAN+rVV10": 4.72, "HSE06-D3(BJ)": 4.92, "rev-vdW-DF2": 4.3, "RPBE": 1.56, "ωB97M-V": 5.2}, "agreement": "The 4 methods with dispersion agree on the sign, and span 0.90 eV, or 19% of r²SCAN+rVV10's value. RPBE, without dispersion, has the same sign as r²SCAN+rVV10."}, {"quantity": "energy for the atom to leave as its plain halide", "definition": "[the starting surface] → [the surface without its La atom and 3 Cl] + LaCl₃", "eV": {"r²SCAN+rVV10": 4.93, "HSE06-D3(BJ)": 5.1, "rev-vdW-DF2": 4.51, "RPBE": 2.21, "ωB97M-V": 5.44}, "agreement": "The 4 methods with dispersion agree on the sign, and span 0.93 eV, or 19% of r²SCAN+rVV10's value. RPBE, without dispersion, has the same sign as r²SCAN+rVV10."}, {"quantity": "energy of the whole removal from this site", "definition": "[the starting surface] + 2 N₂H₄ → [the surface without its La atom and 3 Cl] + LaCl₃(N₂H₄)₂", "eV": {"r²SCAN+rVV10": 2.31, "HSE06-D3(BJ)": 2.6, "rev-vdW-DF2": 2.09, "RPBE": 0.56, "ωB97M-V": 2.8}, "agreement": "The 4 methods with dispersion agree on the sign, and span 0.71 eV, or 31% of r²SCAN+rVV10's value. RPBE, without dispersion, has the same sign as r²SCAN+rVV10."}, {"quantity": "energy of the whole removal from the bulk crystal", "definition": "[one La atom's share of the bulk crystal] + 2 N₂H₄ → LaCl₃(N₂H₄)₂", "eV": {"r²SCAN+rVV10": 0.87, "HSE06-D3(BJ)": 1.15, "rev-vdW-DF2": 0.77, "RPBE": -0.15, "ωB97M-V": 1.16}, "agreement": "The 4 methods with dispersion agree on the sign, and span 0.39 eV, or 45% of r²SCAN+rVV10's value. RPBE, without dispersion, has the opposite sign to r²SCAN+rVV10."}], "notes": ["With 1 N₂H₄, 1 of the surface's own Cl has gone to a new site, and that state's energy includes this, on which the methods can differ much.", "With 2 N₂H₄, 1 of the surface's own Cl has gone to a new site, and that state's energy includes this, on which the methods can differ much."], "states": {"about": "All of these are r²SCAN+rVV10's, unless a key names another method. An atom's number is its place in the cell, and a bonded neighbour is any atom within about 1.3 times the sum of the covalent radii. A slab's gap and edges are those of the whole thin slab at its k-points, surface states and underside included, so they aren't the material's own. Where a molecule has no bound empty level, its LUMO is a state of its box. The dipole is the whole cell's, and is positive where its positive end is on top. Numbers differ from state to state. Positions are those of the reacting atom, its ligands and their bonded neighbours, or of the atoms around a vacancy, with the vacuum along +z.", "each": [{"state": "the starting surface", "formula": "La₂₄Cl₇₂", "bonded_neighbours_Å": {"La22": "8 Cl at 2.87 to 3.00"}, "bonds_that_tie_it_to_the_surface_Å": {"La22": [2.87, 2.87, 2.89, 2.93, 2.95, 2.95, 3.0, 3.0]}, "bader_charges_e": {"La22": 2.14}, "gap_eV": {"r²SCAN+rVV10": 4.34, "HSE06-D3(BJ)": 5.71}, "band_edges_from_the_vacuum_eV": {"r²SCAN+rVV10": {"highest_filled": -8.01, "lowest_empty": -3.68}, "HSE06-D3(BJ)": {"highest_filled": -8.57, "lowest_empty": -2.87}}, "dipole_e_Å": -0.01, "positions_Å": "La22 11.19 1.09 16.20; Cl56 10.42 -1.09 14.37; Cl57 13.23 -1.09 16.48; Cl65 12.98 1.09 13.88; Cl75 10.42 3.28 14.37; Cl76 13.23 3.28 16.48; Cl77 8.31 1.09 15.90; Cl85 10.32 -1.09 17.85; Cl89 10.31 3.28 17.85"}, {"state": "the surface with 1 N₂H₄ on its La atom", "formula": "La₂₄N₂H₄Cl₇₂", "other_starts_relaxed_by_dft_lie_higher_by_eV": [0.08, 0.13, 0.13], "bonded_neighbours_Å": {"La22": "N97 2.53, N98 2.56, Cl76 2.92, Cl75 2.92, Cl65 2.94, Cl77 2.95, Cl56 2.97, Cl89 2.98, Cl57 3.03"}, "bonds_that_tie_it_to_the_surface_Å": {"La22": [2.92, 2.92, 2.94, 2.95, 2.97, 2.98, 3.03]}, "ligands'_bonds_to_metal_atoms_Å": ["N₂H₄: N97–La22 2.53, N98–La22 2.56"], "rise_from_its_starting_place_Å": 0.03, "bader_charges_e": {"La22": 2.12, "N97": -0.81, "sum over the ligands": 0.14}, "gap_eV": {"r²SCAN+rVV10": 4.22, "HSE06-D3(BJ)": 5.58}, "dipole_e_Å": 0.41}, {"state": "the surface with 2 N₂H₄ on its La atom", "formula": "La₂₄N₄H₈Cl₇₂", "other_starts_relaxed_by_dft_lie_higher_by_eV": [0.31, 0.31, 0.31, 0.32], "bonded_neighbours_Å": {"La22": "N97 2.69, N103 2.72, Cl85 2.92, Cl65 2.95, Cl76 2.95, Cl57 2.95, Cl56 2.97, Cl77 2.98, Cl75 3.00"}, "bonds_that_tie_it_to_the_surface_Å": {"La22": [2.92, 2.95, 2.95, 2.95, 2.97, 2.98, 3.0]}, "ligands'_bonds_to_metal_atoms_Å": ["N₂H₄: N97–La22 2.69, N98–La20 2.77", "N₂H₄: N103–La22 2.72"], "rise_from_its_starting_place_Å": 0.11, "bader_charges_e": {"La22": 2.14, "N97": -0.78, "N103": -0.77, "sum over the ligands": 0.15}, "gap_eV": {"r²SCAN+rVV10": 3.78, "HSE06-D3(BJ)": 5.14}, "band_edges_from_the_vacuum_eV": {"r²SCAN+rVV10": {"highest_filled": -6.98, "lowest_empty": -3.2}, "HSE06-D3(BJ)": {"highest_filled": -7.54, "lowest_empty": -2.4}}, "dipole_e_Å": 0.53, "positions_Å": "La20 11.19 5.57 16.51; La22 11.30 0.95 16.32; Cl56 10.41 -1.14 14.40; Cl57 13.23 -1.28 16.42; Cl65 12.95 1.05 13.88; Cl75 10.37 3.29 14.67; Cl76 13.15 3.24 16.46; Cl77 8.34 1.07 16.01; Cl85 10.31 -1.29 17.92; N97 10.37 2.55 18.27; N98 9.62 3.70 17.83; H99 11.17 2.95 18.78; H100 9.84 2.02 18.96; H101 9.25 4.21 18.63; H102 8.83 3.36 17.30; N103 12.80 0.98 18.59; N104 12.08 0.75 19.82; H105 13.19 1.92 18.64; H106 13.59 0.34 18.47; H107 12.74 0.65 20.58; H108 11.60 -0.14 19.70"}, {"state": "N₂H₄", "formula": "N₂H₄", "other_starts_relaxed_by_dft_lie_higher_by_eV": [0.12], "bader_charges_e": {"N1": -0.69}}, {"state": "the surface without its La atom and 3 Cl", "formula": "La₂₃Cl₆₉", "other_starts_relaxed_by_dft_lie_higher_by_eV": [0.01, 0.19, 0.56], "bonded_neighbours_Å": {"Cl55": "La13 2.77, La14 2.88", "Cl73": "La21 2.77, La20 2.88", "Cl63": "La17 2.80, La16 2.80", "Cl85": "La20 2.76, La16 2.98", "Cl81": "La14 2.76, La17 2.98", "La14": "Cl81 2.76, Cl54 2.85, Cl55 2.88, Cl59 2.89, Cl82 2.90, Cl56 2.90, Cl76 2.94", "La20": "Cl85 2.76, Cl61 2.85, Cl73 2.88, Cl84 2.89, Cl68 2.89, Cl70 2.90, Cl69 2.93", "La16": "9 Cl at 2.80 to 3.09"}, "gap_eV": {"r²SCAN+rVV10": 4.16, "HSE06-D3(BJ)": 5.48}, "dipole_e_Å": 0.16, "positions_Å": "La14 18.58 9.74 15.98; La16 22.20 16.32 14.21; La20 18.58 18.67 15.98; Cl55 17.50 12.23 15.02; Cl63 20.38 14.20 14.05; Cl73 17.50 16.18 15.02; Cl81 20.50 11.62 16.61; Cl85 20.50 16.79 16.61"}, {"state": "LaCl₃(N₂H₄)₂", "formula": "LaN₄H₈Cl₃", "other_starts_relaxed_by_dft_lie_higher_by_eV": [0.16], "bonded_neighbours_Å": {"La1": "N11 2.65, N12 2.67, N5 2.69, Cl3 2.66, Cl4 2.67, Cl2 2.69"}, "bader_charges_e": {"La1": 2.09, "Cl2": -0.75, "Cl3": -0.74, "Cl4": -0.75, "N5": -0.76, "N11": -0.77}, "homo_lumo_gap_eV": {"r²SCAN+rVV10": 5.34, "HSE06-D3(BJ)": 6.23}, "positions_Å": "La1 7.52 10.68 7.60; Cl2 6.36 12.61 9.07; Cl3 9.92 11.23 6.62; Cl4 6.04 9.05 6.08; N5 8.83 8.34 7.51; N6 8.18 7.29 8.24; H7 9.78 8.45 7.87; H8 8.90 8.14 6.52; H9 8.55 6.38 7.98; H10 7.21 7.31 7.92; N11 7.90 9.68 10.03; N12 6.49 9.51 9.78; H13 8.09 10.03 10.96; H14 8.32 8.76 9.92; H15 6.12 8.69 10.26; H16 6.02 10.35 10.09"}, {"state": "LaCl₃", "formula": "LaCl₃", "bonded_neighbours_Å": {"La1": "Cl3 2.58, Cl4 2.58, Cl2 2.58"}, "bader_charges_e": {"La1": 2.07, "Cl4": -0.69}}]}, "run_times": ["r²SCAN+rVV10 relaxation in our DFT code, with the learned potential PET-MAD choosing the steps, 18 runs (92 to 108 atoms): 38 to 227 s each on 16 vCPUs (AMD EPYC, AMD EPYC 9755, Intel Xeon).", "r²SCAN+rVV10 single point in our DFT code, with a search for lower electronic states, 18 runs (92 to 108 atoms): 76 to 504 s each on 16 vCPUs (AMD EPYC, AMD EPYC 9755, Intel Xeon).", "search for low forms with the learned potential PET-MAD and D3(BJ), 7 runs (92 to 108 atoms): 733 to 2,556 s each on 16 vCPUs (AMD EPYC, Intel Xeon).", "search for low forms with the learned potential PET-MAD and D3(BJ) (96 atoms): 1,406 s on 32 vCPUs (AMD EPYC).", "rev-vdW-DF2 single point in our DFT code, with a search for lower electronic states, 5 runs (92 to 108 atoms): 58 to 197 s each on 16 vCPUs (AMD EPYC, AMD EPYC 9755).", "RPBE single point in our DFT code, with a search for lower electronic states, 5 runs (92 to 108 atoms): 40 to 155 s each on 16 vCPUs (AMD EPYC, AMD EPYC 9755).", "HSE06-D3(BJ) single point in our DFT code, with a search for lower electronic states, 3 runs (92 to 96 atoms): 18 to 22 s each on one H200.", "ωB97M-V single point in our DFT code, with a search for lower electronic states, 3 runs (96 to 108 atoms): 46 to 67 s each on one H100.", "HSE06-D3(BJ) single point in our DFT code, with a search for lower electronic states, 2 runs (102 to 108 atoms): 19 to 20 s each on one H100.", "search for a molecule's low forms with the learned potential OrbMol-v2, 3 runs (4 to 16 atoms): 12 to 66 s each on 8 vCPUs (AMD EPYC, Intel Xeon).", "r²SCAN+rVV10 relaxation of a molecule in our DFT code, with the learned potential OrbMol-v2 choosing the steps, 5 runs (4 to 16 atoms): 17 to 101 s each on 16 vCPUs (AMD EPYC, Intel Xeon).", "r²SCAN+rVV10 single point of a molecule in our DFT code, with a search for lower electronic states, 3 runs (4 to 6 atoms): 27 to 38 s each on 8 vCPUs (AMD EPYC).", "rev-vdW-DF2 single point of a molecule in our DFT code, with a search for lower electronic states, 2 runs (4 to 6 atoms): 26 to 45 s each on 8 vCPUs (AMD EPYC).", "RPBE single point of a molecule in our DFT code, with a search for lower electronic states, 2 runs (4 to 6 atoms): 13 to 24 s each on 8 vCPUs (AMD EPYC).", "HSE06-D3(BJ) single point of a molecule in our DFT code, with a search for lower electronic states, 2 runs (4 to 6 atoms): 21 to 31 s each on 8 vCPUs (AMD EPYC).", "ωB97M-V single point of a molecule in our DFT code, with a search for lower electronic states, 2 runs (4 to 6 atoms): 74 to 78 s each on 8 vCPUs (AMD EPYC).", "ωB97M-V single point in our DFT code, with a search for lower electronic states, 2 runs (92 atoms): 45 to 48 s each on one H200.", "r²SCAN+rVV10 single point of a molecule in our DFT code, with a search for lower electronic states, 2 runs (16 atoms): 40 to 56 s each on 16 vCPUs (AMD EPYC, Intel Xeon).", "rev-vdW-DF2 single point of a molecule in our DFT code, with a search for lower electronic states (16 atoms): 52 s on 16 vCPUs (Intel Xeon).", "RPBE single point of a molecule in our DFT code, with a search for lower electronic states (16 atoms): 19 s on 16 vCPUs (Intel Xeon).", "HSE06-D3(BJ) single point of a molecule in our DFT code, with a search for lower electronic states (16 atoms): 74 s on 16 vCPUs (Intel Xeon).", "ωB97M-V single point of a molecule in our DFT code, with a search for lower electronic states (16 atoms): 91 s on 16 vCPUs (AMD EPYC).", "r²SCAN+rVV10 single point of the bulk crystal in our DFT code, with a search for lower electronic states (8 atoms): 7 s on 16 vCPUs (AMD EPYC).", "rev-vdW-DF2 single point of the bulk crystal in our DFT code, with a search for lower electronic states (8 atoms): 5 s on 16 vCPUs (AMD EPYC).", "RPBE single point of the bulk crystal in our DFT code, with a search for lower electronic states (8 atoms): 5 s on 16 vCPUs (AMD EPYC).", "HSE06-D3(BJ) single point of the bulk crystal in our DFT code, with a search for lower electronic states (8 atoms): 97 s on 16 vCPUs (AMD EPYC).", "ωB97M-V single point of the bulk crystal in our DFT code, with a search for lower electronic states (8 atoms): 18 s on one H200."]}